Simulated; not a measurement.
{"formula": "SiC", "space_group": "F-43m", "property": "point defect", "of": {"defect": "Co on Si's site"}, "method": {"name": "r²SCAN supercell at one k-point, searched from several starting structures in PBEsol, corrected for its size, and set against HSE06's band edges, with the energies of the states that are stable or nearly so from a larger supercell of 144 atoms", "program": "VASP 6.6.1, with our DFT code for the band edges and the permittivity, and pydefect 0.10.1 for the correction", "known_error": "Twenty-nine levels of Ti to Cu, nearly all in tetrahedral semiconductors, were 0.2 eV from measured ones on average, but both in gaps of over 3.5 eV were 0.8 too high; formation energies were 0.5 eV off for Schottky and Frenkel pairs, nearly all in halides, and a like calculation of neutral oxygen vacancies was 0.8 eV off; those tests had no larger supercell."}, "notes": ["Where Co has a partly filled d or f shell, its levels are less sure, since r²SCAN misplaces such a shell.", "Only the nearest neighbours are listed, so longer bonds may be left out.", "The remaining notes are on the crystal's structure and ground state.", "The gap in r²SCAN is typically 20 to 30% too narrow, by our tests."], "caution": "Some of these results are doubtful; see the notes after them.", "structure": {"cell": {"a": 4.356}, "sites": [["Si", "4a", 0, 0, 0], ["C", "4c", 0.25, 0.25, 0.25]], "relaxed_in": "r²SCAN", "starting_structure": "a measured one from the Crystallography Open Database"}, "values": {"host_band_gap_eV": 2.23, "stable_charges": [1, 0, -1], "transition_levels": [{"charges": "+1/0", "above_valence_band_eV": 1.42, "below_conduction_band_eV": 0.81}, {"charges": "0/-1", "above_valence_band_eV": 1.84, "below_conduction_band_eV": 0.39}], "formation_energy_with_fermi_level_at_valence_band_top_eV": {"+1": 2.36, "0": 3.78, "-1": 5.63, "-2": 7.94}, "formation_energy_with_fermi_level_in_mid_gap_eV": 3.48, "growth_for_these_energies": {"favours_the_defect": "most", "chemical_potentials_from_elements_at_0_K_eV": {"Co": -0.36, "Si": -0.6}, "in_equilibrium_with": ["elemental C", "solid CoSi from the Materials Project"]}, "unpaired_electrons": {"+1": 0, "0": 1, "-1": 2}, "capture_of_a_carrier": {"charge_before": 0, "captures": "hole", "zero_phonon_line_eV": 1.42, "relaxation_energy_eV": 0.29, "mean_phonon_energy_meV": 79, "huang_rhys_factor": 3.6, "classical_barrier_to_nonradiative_capture_eV": 1.13, "emission_peak_if_radiative_eV": 1.13, "emission_width_at_300_K_eV": 0.37}}, "ground_state": {"method": "r²SCAN", "program": "our DFT code", "energy_above_hull_meV_per_atom": 0, "magnetic_order": "none"}, "notes_on_the_results": {"notes": ["Charges from +1 to −3 were calculated, in a supercell of 72 atoms whose images lie 9.7 Å apart. There, at one mean-value k-point, away from Γ, VASP relaxed 20 defect structures with PBEsol, and then, with r²SCAN, the best at each charge that the defect held. A relaxation stops, often at its first step in the second functional, once it is predicted to gain under 4 meV more in the first or 8 meV in the second, and that gain is counted. One that runs out of steps may have up to 50 meV left. The size correction (after Kumagai and Oba) uses a static permittivity of 9.8.", "Aligned by the mean electrostatic potential, HSE06's valence-band top lies 0.50 eV below r²SCAN's, and its conduction-band bottom 0.01 eV above r²SCAN's, whose gap is 1.72 eV with the supercell's settings. Unless it is said below, a deep level stays put while those edges move, so its depth changes by that edge's shift.", "With r²SCAN, VASP also relaxed the states that are stable or nearly so in a larger supercell, of 144 atoms whose images lie 12.7 Å apart, and corrected them likewise. That changed their energies by −0.08 eV at +1, +0.01 eV at 0, 0.00 eV at −1 and −0.04 eV at −2. The results include those changes, while the structures, the relaxation that follows a capture and any other state's energy are the first cell's. Counting from the valence-band top, the first cell alone gave (+1/0) at 1.32 eV; (0/−1) at 1.86 eV.", "At a charge of −1, with two unpaired electrons and 89% of the atoms' spin on one Co, it has 4 C at 1.96 Å, where Si had 4 C at 1.89 Å. At a charge of 0, with one unpaired electron and 80% of the atoms' spin on one Co, it has 4 C at 1.92 Å, where Si had 4 C at 1.89 Å. At a charge of +1, it has 4 C at 1.87 Å, where Si had 4 C at 1.89 Å.", "At a charge of 0 the defect can capture a hole from the valence-band top, which frees 1.42 eV. The atoms then move, by 0.8 amu^½ Å in mass-weighted distance, and give 0.29 eV to phonons, so the emission peaks at 1.13 eV. Of that relaxation, 0.09 eV is the correction for the cell's size, mostly for the ions' polarisation beyond it. The motion and its forces are only those within the cell. By the forces that set off that motion, the phonons' mean energy is 79 meV, and so the Huang–Rhys factor is 3.6. That makes the band 0.35 eV wide at half its height in the cold, and 0.37 eV at 300 K. The two states' parabolas cross 1.1 eV up, which is the classical barrier to capture without light. Any error in HSE06's gap passes into these energies. Stiff modes rule the phonons' mean energy, so the Huang–Rhys factor is a lower bound. This isn't the light of a transition within Co's own d or f shells, which wasn't calculated. In our tests in GaN, this method's emission peaks were 0.15 to 0.9 eV too low.", "With the Fermi level at the valence-band top, the formation energy is 11.73 eV at a charge of −3. By these runs that charge is never stable, and in a larger cell the defect may not keep it.", "The remaining notes are on the crystal's structure and ground state.", "One structure of this formula that might lie lower, SiC (space group R3m, with 98 atoms in its primitive cell), went uncalculated, so the energy above the hull may be too low."]}, "run_times": {"this_property": ["Our DFT code, r²SCAN single point (2 atoms, 432 k-points): 3 s on 4 vCPUs (AMD EPYC).", "Our DFT code, HSE06 single point with band energies (2 atoms, 432 k-points, bands at 1 k-point): 4 s on 16 vCPUs (AMD EPYC).", "Our DFT code, r²SCAN single point with band energies (2 atoms, 10×10×10 k-mesh, bands at 4 k-points): 3 s on 4 vCPUs (AMD EPYC).", "Our DFT code, r²SCAN DFPT Γ-point phonons, permittivity and Born charges with their ground state (2 atoms, 432 k-points, 432-point k-mesh for the density and further k-points of its own for the field's response): 5 s on 4 vCPUs (AMD EPYC).", "pydefect, finite-size charge corrections, 29 runs: 2 to 4 s each on 4 vCPUs, summing to 73 s.", "Its runs, timed or not, include those on the perfect crystal, and any on an element, but not those behind its hull of competing phases."]}}